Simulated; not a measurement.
{"formula": "Ag2CuCoF6", "space_group": "P2_1/c", "property": "magnetic ordering temperature, exchange couplings and magnons", "method": {"name": "r²SCAN+U (U = 2.3 eV on Co) fit to collinear orders' energies, with a classical Monte Carlo", "program": "The DFT code and UppASD 6.0.2", "known_error": "On oxides and fluorides with a U it was mostly too low, and came within a quarter of the measured ordering temperature for 7 of 9 in our first test but only 1 of 11 in a second, where it gave 0.1 to 2 times the measured one, and it was far too high for a ferromagnetic iodide."}, "notes": ["The couplings are from the energies of collinear orders, with the relaxed crystal held. 27 runs were made, in cells of up to 40 atoms. The k-meshes have 36 to 72 points.", "The Curie–Weiss temperature is much rougher than an ordering temperature, and can have the wrong sign where couplings compete.", "With a U the couplings and magnons may still be too strong. Classical spins order too low, which can hide that in the temperature.", "The remaining notes are on the crystal's structure and ground state.", "r²SCAN+U can choose the wrong magnetic order, or give one to a crystal that really has none."], "caution": "Some of these results are doubtful; see the notes after them.", "values": {"curie_temperature_K": null}, "structure": {"cell": {"a": 5.668, "b": 5.71, "c": 9.491, "beta": 126.08}, "sites": [["Ag", "4e", 0.2599, 0.036, 0.7512], ["Cu", "2a", 0, 0, 0], ["Co", "2d", 0.5, 0, 0.5], ["F", "4e", 0.1586, 0.0169, 0.2391], ["F", "4e", 0.2661, 0.7063, 0.0463], ["F", "4e", 0.3253, 0.2158, 0.0374]], "relaxed_in": "r²SCAN+U (U = 2.3 eV on Co)", "starting_structure": "a calculated one from the Alexandria database"}, "ground_state": {"method": "r²SCAN+U", "program": "dft", "energy_above_hull_meV_per_atom": 15, "magnetic_order": "ferrimagnetic"}, "notes_on_the_results": {"notes": ["This fit gave KCuF₃ five times its measured temperature, so with spins on Cu none of the figures below is given as a value.", "They are fitted to E = −Σ J e·e over pairs of unit vectors, so a positive J favours parallel spins. There are 15 couplings, out to 7.7 Å, which take in those of longer bonds. Of the couplings, 7 are too small to tell from none, and taken as none. The fit has no separate term for 2 bonds within that reach, the shortest at 6.88 Å, so their couplings are either missing or taken in by others. The fit misses the energies by 0.11 meV per spin, where those energies span 46 meV per spin. The spins are Cu 1.0 and Co 3.0 μB, by the orders' net moments.", "The chief couplings in meV, each with the first atom's number of such neighbours and how their spins lie: Cu–Co −13.3 (2 at 3.84 Å, opposed), −6.0 (2 at 4.02 Å, opposed), −3.5 (2 at 4.02 Å, opposed); Cu–Cu −0.20 (4 at 5.54 Å, parallel), −0.19 (4 at 5.58 Å, parallel); Co–Co −0.10 (4 at 5.54 Å, parallel), −0.7 (2 at 5.67 Å, parallel), −0.8 (2 at 5.71 Å, parallel).", "All of one atom's couplings add up to: Cu +44.0, Co +42.1 meV. In such a sum each counts as positive where it favours this order. In the model, parallel spins lie 46 meV per spin above this order, with the structure held.", "In the model this order is stable against every small turn, so no spiral, canting or other order lies lower.", "In a classical Monte Carlo (UppASD) it orders at 106 K, against 167 K in mean field. The Curie–Weiss temperature is −119 K for these classical spins. In a ferrimagnet the Curie–Weiss temperature describes only the susceptibility far above the transition, and says little about the transition itself.", "Magnons, by UppASD's linear spin-wave theory without anisotropy: their band is 88 meV wide, and the stiffness D of ħω = Dq² is 175 meV Å², the geometric mean of three principal values that run from 120 to 380. That is an exchange stiffness A of 1.1 pJ/m.", "With the same couplings, quantum spins that all had one S would have mean-field and Curie–Weiss temperatures (S + 1)/S times as large as these classical ones. But the model's moments differ in size, and if the real spins do too, no such factor holds.", "The remaining notes are on the crystal's structure and ground state.", "The crystal has moments on Cu, which has no U, and in our tests on such compounds the gap in r²SCAN+U was typically a third of HSE06's."]}, "run_times": {"this_property": ["r²SCAN+U single point, 27 runs (spin-polarised): from 15 s (20 atoms, 72 k-points) to 83 s (40 atoms, 36 k-points) on 16 vCPUs (AMD EPYC), summing to 20 min.", "UppASD, classical Heisenberg Monte Carlo temperature scan with the model's ground state and spin waves (4 spins and 28 couplings per cell, supercells of some thousands of spins): 19 s on 16 vCPUs (AMD EPYC).", "Together these used 5.5 vCPU-hours."]}}